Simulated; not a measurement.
{"formula": "Sn3GeS6", "space_group": "P2_1/m", "property": "orbital make-up of the electronic states", "method": {"name": "r²SCAN+rVV10, with Löwdin's projections of the states", "program": "our DFT code", "known_error": "In our tests on 61 crystals, our DFT code and VASP agreed within 0.05 eV on a centre and 1 point on a share nine times in ten, but another choice of orbitals often changes a share by 10 to 60% of itself, and typically moves a centre by 0.1 eV, or by 0.3 for an early metal's d and 0.7 for a metal's p."}, "notes": ["Our DFT code projects the states on free atoms' orbitals, made orthogonal by Löwdin's method, and our own script averages over energy, so counts and shares are approximate.", "A shell's centre is the mean energy of the middle 80% of its filled states, over all its element's atoms, and its marks are the means around their 10% and 90% points. Its count includes its share of the bonds, so a formally empty shell has one too.", "Energies are from the valence-band top, and states are counted down to −17 eV. A shell may have gaps between its marks, so its centre is a mean and needn't be a level. Weight in a distant band can pull a mark far out, and the centre too.", "The shares of the highest filled and the lowest empty state are means over any states that are degenerate with them. Those within 0.3 eV can differ, since a flatter band nearby can outweigh that state.", "The rest of the states lies in shells that aren't named, such as most elements' outer s, or in no orbital, as between the atoms.", "These states are calculated without spin–orbit coupling, which would split Sn 5p."], "caution": "The crystal's structure or ground state is in some doubt; see the notes after the results.", "structure": {"cell": {"a": 11.381, "b": 3.652, "c": 11.898, "beta": 106.43}, "sites": [["Sn", "2e", 0.0461, 0.25, 0.3504], ["Sn", "2e", 0.4112, 0.25, 0.8752], ["Sn", "2e", 0.6516, 0.25, 0.5501], ["Ge", "2e", 0.8622, 0.25, 0.9872], ["S", "2e", 0.0314, 0.25, 0.89], ["S", "2e", 0.2641, 0.25, 0.3004], ["S", "2e", 0.4194, 0.25, 0.0909], ["S", "2e", 0.4442, 0.25, 0.6043], ["S", "2e", 0.7364, 0.25, 0.1943], ["S", "2e", 0.8514, 0.25, 0.4945]], "relaxed_in": "r²SCAN+rVV10", "starting_structure": "a calculated one from the Alexandria database"}, "values": {"filled_shells": {"Sn 5s": {"electrons_per_atom": 1.4, "centre_eV": -7.29, "lower_mark_eV": -13.4, "upper_mark_eV": -1.6}, "Sn 5p": {"electrons_per_atom": 1.9, "centre_eV": null, "lower_mark_eV": null, "upper_mark_eV": -2.1}, "Ge 4s": {"electrons_per_atom": 1.8, "centre_eV": -6.53, "lower_mark_eV": -11.1, "upper_mark_eV": -1.0}, "Ge 4p": {"electrons_per_atom": 1.9, "centre_eV": null, "lower_mark_eV": null, "upper_mark_eV": -1.0}, "S 3p": {"electrons_per_atom": 4.5, "centre_eV": -3.13, "lower_mark_eV": -6.5, "upper_mark_eV": -1.3}}, "shares_within_0.3_eV_of_the_valence_band_top_percent": {"S 3p": 61, "Sn 5s": 16, "Ge 4s": 7, "Sn 5p": 7, "Ge 4p": 5, "the rest": 3}, "shares_within_0.3_eV_of_the_conduction_band_bottom_percent": {"S 3p": 51, "Sn 5s": 31, "Sn 5p": 7, "Ge 4p": 3, "Ge 4s": 1, "the rest": 7}, "shares_of_the_highest_filled_state_percent": {"S 3p": 63, "Sn 5s": 16, "Ge 4s": 8, "Sn 5p": 6, "Ge 4p": 4, "the rest": 3}, "shares_of_the_lowest_empty_state_percent": {"S 3p": 50, "Sn 5s": 31, "Sn 5p": 9, "Ge 4p": 3, "Ge 4s": 1, "the rest": 6}}, "ground_state": {"method": "r²SCAN+rVV10", "program": "our DFT code", "energy_above_hull_meV_per_atom": 86, "magnetic_order": "none"}, "notes_on_the_results": {"notes": ["Part of Sn 5p lies far down, among the s bands, which pull its lower mark down to −13.7 eV, and can pull its centre too, which comes out at −6.03 eV, so neither is given as a value.", "Part of Ge 4p lies far down, among the s bands, which pull its lower mark down to −13.0 eV, and can pull its centre too, which comes out at −4.15 eV, so neither is given as a value.", "The remaining notes are on the crystal's structure and ground state.", "At its size, the gap in r²SCAN+rVV10 is typically 20 to 40% too narrow, by our tests, and can be under half the real one."]}, "run_times": {"this_property": ["Our DFT code, r²SCAN+rVV10 single point with density of states (20 atoms, 72 k-points, 375-point k-mesh for the density of states): 50 s on 16 vCPUs (AMD EPYC)."]}}